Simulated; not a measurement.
{"formula": "Sc4AlN2S", "space_group": "P-6m2", "property": "orbital make-up of the electronic states", "method": {"name": "r²SCAN, with Löwdin's projections of the states", "program": "our DFT code", "known_error": "In our tests on 61 crystals, our DFT code and VASP agreed within 0.05 eV on a centre and 1 point on a share nine times in ten, but another choice of orbitals often changes a share by 10 to 60% of itself, and typically moves a centre by 0.1 eV, or by 0.3 for an early metal's d and 0.7 for a metal's p."}, "notes": ["Our DFT code projects the states on free atoms' orbitals, made orthogonal by Löwdin's method, and our own script averages over energy, so counts and shares are approximate.", "A shell's centre is the mean energy of the middle 80% of its filled states, over all its element's atoms, and its marks are the means around their 10% and 90% points. Its count includes its share of the bonds, so a formally empty shell has one too.", "What a shell has below the lowest energy that is counted, as in the 2s bands of N, O and F, is left out, so its count can be short.", "Energies are from the Fermi level, and states are counted down to −12 eV. A shell may have gaps between its marks, so its centre is a mean and needn't be a level. Weight in a distant band can pull a mark far out, and the centre too.", "Densities of states are of both spins, and are converged to about 5%, except beside narrow peaks and in dips. Those at the Fermi level are averaged over about 0.1 eV, so beside a steep edge they take in its tail.", "The rest of the states lies in shells that aren't named, such as most elements' outer s, or in no orbital, as between the atoms. Most metals' empty p shells aren't projected on, so their neighbours' counts and shares take in part of that weight.", "The d shell of Sc is wide enough to take in part of the neighbours' states, so its weight in the filled states and at the Fermi level can be too high."], "values": {"filled_shells": {"Sc 3d": {"electrons_per_atom": 1.6, "centre_eV": -2.82, "lower_mark_eV": -5.4, "upper_mark_eV": -0.2}, "Al 3p": {"electrons_per_atom": 2.4, "centre_eV": -1.88, "lower_mark_eV": -5.4, "upper_mark_eV": -0.5}, "N 2p": {"electrons_per_atom": 4.2, "centre_eV": -4.11, "lower_mark_eV": -5.2, "upper_mark_eV": -3.5}, "S 3p": {"electrons_per_atom": 4.8, "centre_eV": -4.73, "lower_mark_eV": -6.4, "upper_mark_eV": -2.8}}, "states_at_the_fermi_level_per_eV_per_atom": 0.41, "mean_states_per_eV_per_atom_in_ranges_from_the_fermi_level": {"−1.5 to 0 eV": 0.35, "−0.3 to 0 eV": 0.47, "0 to 0.3 eV": 0.38, "0 to 1.5 eV": 0.36}, "shares_at_the_fermi_level_percent": {"Sc 3d": 82, "Al 3p": 9, "N 2p": 2, "S 3p": 1, "the rest": 6}, "states_at_the_fermi_level_per_eV_per_atom_of_its_element": {"Sc 3d": 0.66, "Al 3p": 0.3, "N 2p": 0.03, "S 3p": 0.04}}, "structure": {"cell": {"a": 3.291, "c": 13.062}, "sites": [["Sc", "2g", 0, 0, 0.3645], ["Sc", "2h", "1/3", "2/3", 0.18], ["Al", "1a", 0, 0, 0], ["N", "2i", "2/3", "1/3", 0.2744], ["S", "1d", "1/3", "2/3", 0.5]], "relaxed_in": "r²SCAN", "starting_structure": "a calculated one from the Open Quantum Materials Database"}, "ground_state": {"method": "r²SCAN", "program": "our DFT code", "energy_above_hull_meV_per_atom": 86, "magnetic_order": "none"}, "notes_on_the_results": {"notes": ["Within 1.5 eV of the Fermi level the density of states, per eV and atom and averaged over about 0.1 eV, is highest (0.50) at −0.20 eV. It stays above half of that from −1.23 to +0.72 eV. Within 1.5 eV of the Fermi level it is lowest (0.23) at −1.40 eV."]}, "run_times": {"this_property": ["Our DFT code, r²SCAN single point with density of states (8 atoms, 432 k-points, 2,645-point k-mesh for the density of states): 57 s on 4 vCPUs (Intel Xeon)."]}}